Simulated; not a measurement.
{"formula": "Mg2V2O7", "space_group": "C2/m", "property": "phonon spectrum", "method": {"name": "harmonic phonons by finite displacements in r²SCAN", "program": "The DFT code for the forces and phonopy 4.13 for the interpolation, with our own scripts for the force constants and sums", "known_error": "In our tests of r²SCAN on insulators without moments, the highest optical frequency at Γ, without any longitudinal shift, was typically 1.3% from the measured one (91 crystals) and the entropy at 298 K 1.2% (62), with nine in ten within about 6 and 4%, but one soft polar mode was 30% too low."}, "notes": ["The force constants are from frozen waves at 9 distinct wavevectors, on a superlattice that is at least 10 Å across.", "The LO–TO splitting is from Born charges and ε∞ found by perturbation theory with r²SCAN.", "The optical frequencies at Γ are without the shift of the longitudinal modes.", "The sums over the modes are given whether or not the crystal survives to each temperature, and leave out anharmonicity and thermal expansion.", "An instability between the calculated wavevectors could be missed, as could a weak one to a uniform strain.", "The Debye temperature is that of a Debye spectrum with the same mean frequency, and can lie far from the usual one, which rests on the sound waves.", "The dispersion's lines are in the reciprocal axes of the conventional cell, and run from Γ up to the wave that doubles the primitive cell. A point with * is interpolated, which is least sure for the lowest branches, and can make a real mode imaginary. At ζ = 0 the longitudinal modes have their shift for that direction.", "Wavevectors q are in the reciprocal axes of the conventional cell. After ≡ comes the shortest equivalent one.", "The remaining notes are on the crystal's structure and ground state.", "In our tests on thirteen oxides of pentavalent V, the gap in r²SCAN was from 13% narrower than the measured one to 30% wider, and more often wider."], "values": {"has_imaginary_modes": false, "highest_frequency_cm-1": 1031, "optical_frequencies_at_gamma_cm-1": [74, 113, 123, 210, 211, 215, 231, 240, 246, 292, 301, 319, 325, 345, 359, 359, 368, 371, 405, 417, 420, 490, 497, 645, 802, 806, 806, 899, 904, 932], "highest_longitudinal_frequency_at_gamma_cm-1": 1030, "frequencies_at_zone_boundary_cm-1": {"q = (1/2, 1/2, 1/2)": [26, 77, 113, 137, 163, 165, 190, 219, 229, 247, 262, 267, 267, 298, 317, 319, 338, 356, 357, 372, 378, 413, 440, 458, 472, 474, 707, 795, 830, 865, 883, 933, 982], "q = (1/2, 1/2, 0)": [34, 82, 92, 120, 142, 161, 167, 194, 220, 251, 272, 288, 295, 299, 317, 333, 341, 356, 365, 374, 388, 395, 420, 458, 462, 498, 740, 792, 801, 866, 906, 916, 1011], "q = (1, 0, 1/2) ≡ (0, 1, 1/2)": [64, 74, 113, 138, 141, 172, 188, 190, 208, 219, 254, 261, 290, 308, 313, 314, 344, 352, 358, 368, 393, 396, 426, 435, 446, 521, 697, 757, 832, 838, 916, 934, 941], "q = (0, 0, 1/2)": [80, 85, 117, 127, 165, 166, 186, 207, 210, 237, 256, 256, 274, 290, 307, 325, 331, 346, 360, 391, 392, 419, 427, 434, 472, 513, 696, 745, 831, 875, 880, 942, 964], "q = (1, 0, 0) ≡ (0, 1, 0)": [82, 126, 133, 141, 152, 184, 190, 217, 218, 229, 251, 267, 267, 270, 311, 329, 330, 335, 354, 384, 391, 394, 430, 432, 474, 511, 672, 807, 814, 832, 896, 945, 969]}, "dispersion_cm-1": {"(ζ, 0, 0)": {"ζ = 0": [0, 0, 0, 113, 123, 160, 211, 214, 215, 231, 246, 287, 292, 301, 319, 325, 345, 359, 368, 371, 398, 405, 420, 461, 490, 497, 788, 805, 806, 833, 899, 904, 1021], "ζ = 1/2*": [33, 79, 101, 121, 146, 149, 166, 190, 218, 227, 264, 281, 302, 317, 318, 331, 347, 347, 373, 381, 384, 393, 419, 451, 480, 492, 760, 800, 811, 832, 889, 937, 1013], "ζ = 1": [82, 126, 133, 141, 152, 184, 190, 217, 218, 229, 251, 267, 267, 270, 311, 329, 330, 335, 354, 384, 391, 394, 430, 432, 474, 511, 672, 807, 814, 832, 896, 945, 969]}, "(0, ζ, 0)": {"ζ = 0": [0, 0, 0, 74, 123, 127, 211, 215, 215, 231, 240, 246, 292, 301, 319, 325, 358, 359, 359, 368, 405, 407, 417, 420, 495, 497, 645, 802, 806, 899, 904, 932, 970], "ζ = 1/2*": [66, 74, 94, 111, 147, 158, 198, 210, 217, 231, 254, 261, 280, 294, 309, 318, 336, 349, 376, 377, 383, 399, 422, 432, 484, 503, 657, 798, 811, 877, 894, 938, 972], "ζ = 1": [82, 126, 133, 141, 152, 184, 190, 217, 218, 229, 251, 267, 267, 270, 311, 329, 330, 335, 354, 384, 391, 394, 430, 432, 474, 511, 672, 807, 814, 832, 896, 945, 969]}, "(0, 0, ζ)": {"ζ = 0": [0, 0, 0, 76, 113, 123, 211, 212, 215, 231, 246, 284, 292, 301, 322, 325, 345, 359, 368, 371, 405, 411, 420, 442, 490, 497, 645, 805, 806, 899, 904, 926, 958], "ζ = 1/4": [63, 70, 86, 103, 130, 141, 196, 199, 230, 243, 255, 256, 278, 301, 318, 329, 332, 347, 367, 388, 393, 418, 422, 433, 483, 506, 664, 783, 816, 885, 894, 936, 961], "ζ = 1/2": [80, 85, 117, 127, 165, 166, 186, 207, 210, 237, 256, 256, 274, 290, 307, 325, 331, 346, 360, 391, 392, 419, 427, 434, 472, 513, 696, 745, 831, 875, 880, 942, 964]}}, "density_of_states": {"bin_width_cm-1": 100, "percent_of_modes": [6, 16, 18, 24, 13, 1, 1, 5, 8, 7, 1]}, "mean_frequency_cm-1": 404, "mean_frequency_by_element_cm-1": {"Mg": 286, "V": 403, "O": 438}, "debye_temperature_of_the_mean_frequency_K": 774, "widest_gap_cm-1": 124, "branch_groups": [{"branches": 26, "range_cm-1": [0, 521], "kinetic_energy_percent": {"O": 60, "Mg": 23, "V": 17}}, {"branches": 7, "range_cm-1": [645, 1031], "kinetic_energy_percent": {"O": 78, "V": 21}}], "zero_point_energy_meV_per_atom": 75.1, "vibrational_free_energy_meV_per_atom": {"50 K": 75, "100 K": 74, "200 K": 65, "298 K": 50, "600 K": -31, "1000 K": -193}, "vibrational_entropy_J_per_K_mol_atoms": {"50 K": 1.2, "100 K": 4.3, "200 K": 11.7, "298 K": 18.2, "600 K": 32.6, "1000 K": 44.6}, "isochoric_heat_capacity_J_per_K_mol_atoms": {"50 K": 2.4, "100 K": 7.2, "200 K": 14.3, "298 K": 18.1, "600 K": 22.6, "1000 K": 24.0}, "isochoric_specific_heat_at_298_K_J_per_g_K": 0.759, "mean_on_site_force_constant_N_per_m": {"Mg": 132, "V": 729, "O": 251}, "rms_displacement_along_one_axis_at_298_K_Å": {"Mg": 0.089, "V": 0.094, "O": 0.116}, "rms_displacement_along_one_axis_at_0_K_Å": {"Mg": 0.054, "V": 0.041, "O": 0.063}, "rms_displacement_by_axis_at_298_K_Å": {"Mg": {"a": 0.093, "b": 0.083, "c": 0.095}, "V": {"a": 0.123, "b": 0.079, "c": 0.083}, "O": {"a": 0.126, "b": 0.108, "c": 0.111}}}, "measured": ["Measured on Mg2V2O7 (triclinic, P-1): heat capacity 203.47 J/(mol K), or 18.497 J/(K·mol of atoms) (298 K).", "Measured on Mg2V2O7 (phase not stated): heat capacity 202.9 J/(mol K) (296.32 K).", "Measured on Mg2V2O7 (phase not stated): heat capacity 48.63 cal/(mol K), or 18.5 J/(K·mol of atoms) (298 K).", "Measured on Mg2V2O7 (triclinic, P-1): standard entropy 200.4 J/(mol K), or 18.22 J/(K·mol of atoms) (298 K).", "Measured on Mg2V2O7 (phase not stated): standard entropy 200.5 J/(mol K) (298 K).", "Measured on Mg2V2O7 (phase not stated): standard entropy 200 J/(mol K) (298 K)."], "structure": {"cell": {"a": 6.379, "b": 8.611, "c": 4.94, "beta": 102.49}, "sites": [["Mg", "4g", 0, 0.315, 0], ["V", "4i", 0.2449, 0, 0.3963], ["O", "2c", 0, 0, 0.5], ["O", "4i", 0.4184, 0, 0.7222], ["O", "8j", 0.2302, 0.165, 0.2063]], "relaxed_in": "r²SCAN", "starting_structure": "a calculated one from the Alexandria database"}, "ground_state": {"method": "r²SCAN", "program": "dft", "energy_above_hull_meV_per_atom": 14, "magnetic_order": "none"}, "notes_on_the_results": {"notes": ["The zone's boundary is listed only where a wave doubles the cell. The softest mode there has 52% of its kinetic energy on O and 44% on V. O moves furthest.", "The remaining notes are on the crystal's structure and ground state.", "The crystal lies 14 meV per atom above another structure of this formula, a measured one (COD 9009746) in space group P2_1/c."]}, "run_times": {"this_property": ["r²SCAN single point, 23 runs (11 atoms, 128 k-points): 11 to 19 s each on 4 vCPUs (AMD EPYC), summing to 6.6 min.", "r²SCAN single point, 104 runs: from 8 s (22 atoms, 64 k-points) to 33 s (44 atoms, 32 k-points) on 16 vCPUs (AMD EPYC), summing to 26 min.", "r²SCAN DFPT permittivity and Born charges with their ground state (11 atoms, 80 k-points, further k-points of its own for the field's response): 9 s on 16 vCPUs (AMD EPYC).", "phonopy, phonon spectrum and thermal properties from given force constants (11 atoms): 4 s on 4 vCPUs (AMD EPYC).", "phonopy, phonon density of states from given force constants (11 atoms): 2 s on 4 vCPUs (AMD EPYC).", "phonopy, phonon dispersion from given force constants (11 atoms): 2 s on 4 vCPUs (AMD EPYC).", "Together these used 7.5 vCPU-hours."]}}